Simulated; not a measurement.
{"formula": "Pd5Au4Zn", "space_group": "P4/mmm", "property": "electric field gradients and quadrupole couplings", "method": {"name": "r²SCAN", "program": "dft", "known_error": "In our tests on 74 crystals, 83 quadrupole couplings of various elements lay typically 10% from the measured ones, and within 25% four times in five, though small ones can be far off."}, "notes": ["Spin–orbit coupling is left out, which can move the gradients at and beside Au. In our tests it moved some heavy elements' by next to nothing, and Bi's in Bi₂Se₃ by over half."], "caution": "Some of these results are doubtful; see the notes after them.", "values": {"sites": null}, "structure": {"cell": {"a": 2.9, "c": 18.695}, "sites": [["Pd", "1a", 0, 0, 0], ["Pd", "2g", 0, 0, 0.2071], ["Pd", "2g", 0, 0, 0.4159], ["Au", "2h", 0.5, 0.5, 0.1035], ["Au", "2h", 0.5, 0.5, 0.31], ["Zn", "1d", 0.5, 0.5, 0.5]], "relaxed_in": "r²SCAN", "starting_structure": "a calculated one from the Alexandria database"}, "ground_state": {"method": "r²SCAN", "program": "dft", "energy_above_hull_meV_per_atom": 9, "magnetic_order": "none"}, "notes_on_the_results": {"notes": ["The gradients are for atoms at rest. Vzz is the tensor's principal value of largest size, in 10²¹ V/m², and η its asymmetry. C_Q is the size of eQVzz/h, for ¹⁹⁷Au, which has spin 3/2 and Q = +547 mb (Stone, IAEA, INDC(NDS)-0833, 2021). A site's number counts its element's sites in the structure's order. None is given as a value, since a gradient at Au didn't settle.", "At Au1, Vzz = −1.21 along c and η = 0, so ¹⁹⁷Au has C_Q = 16.0 MHz and its NQR line at 8.02 MHz. A coarser mesh of k-points changes it by 17%.", "The gradient at Au2 didn't settle, since its Vzz of about +0.14 changes by 0.09 on a coarser mesh of k-points.", "By Löwdin's projections, Au1's d orbitals hold 9.73 electrons, and dxy + dx²−y² − (dxz + dyz)/2 − dz² is −0.01, with z along the axis of Vzz. These counts move charge from anions to cations, so they compare only between sites with like neighbours, and to about 0.03 electron. A positive imbalance makes Vzz more positive, but uneven p orbitals, which aren't counted, often outweigh it.", "Vzz at other sites: Pd1 −1.81, Pd2 −1.34, Pd3 +2.06, Zn −0.11.", "At another element's site that isn't called unsure, a coarser mesh of k-points may change the gradient by up to a quarter, or by 0.04 × 10²¹ V/m² where it is small."]}, "run_times": {"this_property": ["r²SCAN single point with electric field gradients, 2 runs (10 atoms, 800 eV cutoff): 35 s (1,296 k-points) and 37 s (2,352 k-points) on 16 vCPUs (AMD EPYC).", "r²SCAN single point (10 atoms, 576 k-points): 56 s on 4 vCPUs (Intel Xeon).", "Together these used 23 vCPU-minutes."]}}